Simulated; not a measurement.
{"formula": "Y2MgFeC", "space_group": "P4/mmm", "property": "magnetic moments under pressure", "method": {"name": "r²SCAN, from cells of slightly less and more volume with the shape and atoms relaxed, at 0 K", "program": "dft", "known_error": "In our tests of r²SCAN on three strongly magnetic metals, the net moment's fall with pressure was within 12% of the measured one in two of them, but three times too small in YFe₂, and in 29 crystals whose d ln m/d ln V was 1 or more, another meta-GGA found no magnetic order in half, and typically differed by a factor of two in the rest."}, "notes": ["The remaining notes are on the crystal's structure and ground state.", "r²SCAN puts the magnetic metals Cr, Fe and Co too low in energy beside many of their compounds, so one that has been made can seem unstable, most of all where that element is among its competing phases.", "r²SCAN can give a metal moments that are too large, or that the real one lacks, and can choose the wrong order."], "values": {"log_moment_slope_with_log_volume": 1.32, "hydrostatic_bulk_modulus_GPa": 80.5}, "structure": {"cell": {"a": 5.069, "c": 3.791}, "sites": [["Y", "2e", 0, 0.5, 0.5], ["Mg", "1a", 0, 0, 0], ["Fe", "1c", 0.5, 0.5, 0], ["C", "1d", 0.5, 0.5, 0.5]], "relaxed_in": "r²SCAN", "starting_structure": "a calculated one from the Open Quantum Materials Database"}, "ground_state": {"method": "r²SCAN", "program": "dft", "energy_above_hull_meV_per_atom": 57, "magnetic_order": "antiferromagnetic"}, "notes_on_the_results": {"notes": ["With 2% less and more volume (steps of 0.02 in ln V), and the shape and atoms relaxed, in the same magnetic order, the pressure changes by +1.67 and −1.55 GPa, which is a bulk modulus of 80.5 GPa. Each 1% of volume changes a by 0.36% and c by 0.29%.", "The integral of the spin density's size, which is 0.59 μB per atom, changes by −2.74% when squeezed and by +2.55% when stretched, so d ln m/d ln V is 1.32."]}, "run_times": {"this_property": ["r²SCAN relaxation in a fixed cell, 5 runs (10 atoms, 490 k-points, spin-polarised, 1 step): 11 to 35 s each on 16 vCPUs, summing to 93 s."]}}